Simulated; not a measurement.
{"formula": "GeS2", "space_group": "Fdd2", "property": "piezoelectric response", "method": {"name": "r²SCAN+rVV10, from the Berry phases and stresses of strained cells, the Born charges and the vibrations at Γ, at 0 K, with the response to a field in r²SCAN", "program": "dft", "known_error": "In our tests of r²SCAN on three crystals like wurtzite, d₃₃ was 2 to 20% from the measured one, and a soft crystal's coefficients, or those whose electrons' and atoms' parts largely cancel, can be much further off."}, "notes": ["The coefficients are the independent ones of one domain, in Voigt's notation, with x along a and y in the plane of a and b. e is for a held strain, and d for a free crystal.", "The remaining notes are on the crystal's structure and ground state.", "The gap in r²SCAN+rVV10 is typically 20 to 30% too narrow, by our tests."], "values": {"largest_longitudinal_e_C_per_m2": 0.09, "largest_longitudinal_d_pC_per_N": 3.3, "largest_shear_d_pC_per_N": 8.7, "size_of_hydrostatic_d_pC_per_N": 2.5, "largest_longitudinal_g_mV_m_per_N": 52.4, "largest_thickness_coupling_k2_percent": 0.4, "largest_shear_thickness_coupling_k2_percent": 0.8, "largest_clamped_film_e31f_C_per_m2": 0.08, "largest_harvesting_figure_GPa": 0.1, "e_C_per_m2": {"e15": -0.03, "e24": -0.07, "e31": -0.13, "e32": 0.04, "e33": -0.07}, "d_pC_per_N": {"d15": -1.3, "d24": -8.7, "d31": -2.1, "d32": 1.1, "d33": -1.4}, "elastic_constants_GPa": {"C11": 55.9, "C12": 12.3, "C13": 19.6, "C22": 72.2, "C23": 7.4, "C33": 23.1, "C44": 7.6, "C55": 20.4, "C66": 17.8}}, "structure": {"cell": {"a": 11.76, "b": 22.523, "c": 6.891}, "sites": [["Ge", "8a", 0, 0, 0], ["Ge", "16b", 0.1241, 0.1124, 0.2663], ["S", "16b", 0.0498, 0.4258, 0.3033], ["S", "16b", 0.0597, 0.3717, 0.8171], ["S", "16b", 0.0908, 0.2712, 0.4115]], "relaxed_in": "r²SCAN+rVV10", "starting_structure": "a calculated one from the Materials Project"}, "ground_state": {"method": "r²SCAN+rVV10", "program": "dft", "energy_above_hull_meV_per_atom": 7, "magnetic_order": "none"}, "notes_on_the_results": {"notes": ["The longitudinal e is largest in size along (x, y, z) = (0.69, 0.00, 0.72), at −0.09 C/m². Of that, −0.21 comes from the electrons with the atoms held, and +0.12 from the atoms' shifts, to which the vibration at 370 cm⁻¹ (77% S and 23% Ge, by kinetic energy) gives +0.20.", "A plate's most nearly longitudinal thickness vibration has a coupling k² of up to 0.4%, with the plate's normal along c. Along it, the static permittivity with the cell held is 5.3, and the stiffness against stretching is 23 GPa. A shear thickness vibration's k² is up to 0.8%, with the normal along b.", "In a film that its substrate holds in the plane, the transverse coefficient e₃₁,f, which is the charge on its faces for a stretch in the plane, is up to 0.08 C/m² in size, with the film's normal along (x, y, z) = (0.21, 0.00, 0.98). The harvesting figure e₃₁,f²/ε is up to 0.1 GPa, with the normal along c, where the film's relative permittivity is 5.3.", "In size, the largest longitudinal d is 3.3 pC/N, along (x, y, z) = (0.00, 0.77, 0.64). The largest voltage coefficient g of a plate with electrodes on its faces, which is d over the free crystal's permittivity, both along its normal, is 52.4 mV m/N, along (x, y, z) = (0.00, 0.69, 0.73). The largest shear coefficient of any cut is 8.7 pC/N in size, with the field along b, and the shear in a plane that contains the field. The hydrostatic coefficient, which is the polarisation that an equal pressure on all sides gives, is 2.5 pC/N in size. For a field along the polar axis, in whichever sense gives the larger result, the least of the three principal strain coefficients is −1.1 pC/N.", "The remaining notes are on the crystal's structure and ground state.", "The crystal lies 7 meV per atom above another structure of this formula, a measured one (COD 1528803) in space group I-42d."]}, "run_times": {"this_property": ["r²SCAN+rVV10 finite-difference Γ-point phonons with their ground state (18 atoms, 32 k-points): 59 s on one H100 GPU.", "r²SCAN DFPT permittivity and Born charges with their ground state (18 atoms, 32 k-points, 432-point k-mesh for the field's response in a reduced basis): 5.5 min on 16 vCPUs (AMD EPYC).", "r²SCAN+rVV10 single point with Berry-phase polarisation (18 atoms, 4×4×4 k-mesh): 2.8 min on 4 vCPUs (Intel Xeon).", "r²SCAN+rVV10 single point with Berry-phase polarisation, 6 runs (18 atoms, 4×4×4 k-mesh): 39 to 93 s each on 16 vCPUs (AMD EPYC), summing to 7.1 min.", "Together these used 3.6 vCPU-hours and 59 s of an H100."]}}